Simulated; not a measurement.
{"formula": "K3CdB5O10", "space_group": "P2_1/c", "property": "the gap and the moments in HISS, a hybrid with two range separations", "method": {"name": "a middle-range hybrid, starting from the crystal as relaxed in r²SCAN", "program": "dft", "run_in": "HISS", "in_general": "HISS has exact exchange only at middle range (Lucero et al., 2012). Spin–orbit coupling and zero-point motion are left out. Allowing for those, in our tests it usually beat HSE06 in main-group semiconductors above 1.5 eV (tetrahedral ones mostly within 0.3), copper and silver halides, and wide-gap ionic crystals, though there it stays too narrow. Narrower gaps were too wide, and transition-metal oxides' by up to 3 eV. The DFT code gives the levels and the moments, and our own scripts find the band edges among them.", "caveats": ["The authors of HISS fitted its three parameters partly to the band gaps of a small set of solids, and this crystal may have been among them."]}, "notes": ["The DFT code calculated the crystal as relaxed in r²SCAN, with no atom moved, in HISS, which has exact exchange only at middle range, on PBE: at most 36%, where two electrons are 0.8 Å apart, and none where they meet or are far apart."], "values": {"band_gap_by_HISS_in_eV": 6.6, "excess_of_the_least_direct_gap_over_the_band_gap_by_HISS_in_eV": 0.05}, "structure": {"cell": {"a": 7.563, "b": 18.825, "c": 8.364, "beta": 120.75}, "sites": [["K", "4e", 0.1064, 0.0778, 0.132], ["K", "4e", 0.1334, 0.0636, 0.6959], ["K", "4e", 0.3076, 0.7471, 0.0735], ["Cd", "4e", 0.4113, 0.5891, 0.3638], ["B", "4e", 0.0251, 0.1858, 0.3461], ["B", "4e", 0.2748, 0.2178, -0.0123], ["B", "4e", 0.3558, 0.5718, 0.9839], ["B", "4e", 0.3765, 0.565, 0.7007], ["B", "4e", 0.4003, 0.1544, 0.5513], ["O", "4e", 0.07, 0.2415, 0.8836], ["O", "4e", 0.1619, 0.6667, 0.2866], ["O", "4e", 0.1802, 0.1372, 0.4466], ["O", "4e", 0.2748, 0.5462, 0.0815], ["O", "4e", 0.2811, 0.5457, 0.8017], ["O", "4e", 0.3275, 0.5279, 0.5452], ["O", "4e", 0.3057, 0.1477, 0.0033], ["O", "4e", 0.4298, 0.2319, 0.5656], ["O", "4e", 0.5024, 0.6246, 0.0487], ["O", "4e", 0.5067, 0.6226, 0.7608]], "relaxed_in": "r²SCAN", "starting_structure": "a measured one from the Crystallography Open Database"}, "notes_on_the_results": {"notes": ["Band gap (HISS): 6.60 eV, indirect, from a point near k = (0.33, 0, −0.4) to Γ. The least direct gap is 6.65 eV, at Γ. r²SCAN's own gap is 4.50 eV, and its least direct gap is 4.56 eV. Here k is in the reciprocal axes of the conventional cell."]}, "run_times": {"this_calculation": ["HISS single point with band energies (76 atoms, 6 k-points, bands at 7 k-points): 11 min on 32 vCPUs (AMD EPYC)."]}}